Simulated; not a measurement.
{"formula": "Y2RhAl3", "space_group": "P6_3/mmc", "property": "electric field gradients and quadrupole couplings", "method": {"name": "r²SCAN", "program": "dft", "known_error": "In our tests on 74 crystals, 83 quadrupole couplings of various elements lay typically 10% from the measured ones, and within 25% four times in five, though small ones can be far off."}, "notes": ["The gradients are for atoms at rest. Vzz is the tensor's principal value of largest size. A coupling is the size of eQVzz/h, for the isotope's tabulated quadrupole moment Q (Stone, IAEA, INDC(NDS)-0833, 2021)."], "caution": "Some of these results are doubtful; see the notes after them.", "values": {"sites": {"Y": {"Vzz_1e21_V_per_m2": 3.1, "asymmetry": 0.0}, "Rh": {"Vzz_1e21_V_per_m2": 3.02, "asymmetry": 0.0}, "Al": {"Vzz_1e21_V_per_m2": -1.71, "asymmetry": 0.3, "Vzz_axis": "along c", "isotope": "27Al", "quadrupole_coupling_size_MHz": 6.05, "highest_NQR_line_MHz": 1.78}}}, "structure": {"cell": {"a": 5.524, "c": 8.719}, "sites": [["Y", "4f", "1/3", "2/3", 0.0562], ["Rh", "2a", 0, 0, 0], ["Al", "6h", 0.8367, 0.6734, 0.25]], "relaxed_in": "r²SCAN", "starting_structure": "a calculated one from the Alexandria database"}, "ground_state": {"method": "r²SCAN", "program": "dft", "energy_above_hull_meV_per_atom": 0, "magnetic_order": "none"}, "notes_on_the_results": {"notes": ["By Löwdin's projections, Al's p orbital along the axis of Vzz holds 0.92 electrons, and the two across it 0.76 each on average. These counts move charge from anions to cations, so they compare only between sites with like neighbours, and to about 0.03 electron. In our tests an imbalance of under 0.2 electron followed the gradient poorly.", "At Y and Rh, a coarser mesh of k-points may change the gradient by up to a quarter, or by 0.04 × 10²¹ V/m² where it is small."]}, "run_times": {"this_property": ["r²SCAN single point with electric field gradients (12 atoms, 1,152 k-points): 8 s on 16 vCPUs (AMD EPYC).", "r²SCAN single point with electric field gradients (12 atoms, 486 k-points): 15 s on 4 vCPUs (AMD EPYC).", "r²SCAN single point (12 atoms, 486 k-points): 18 s on 4 vCPUs (AMD EPYC).", "Together these used 4.3 vCPU-minutes."]}}